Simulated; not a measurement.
{"material": "amorphous SiO₂/largely crystalline HfO₂ with an oxide layer of 75% Po and 25% In", "family": "dipole layers between amorphous silica and largely crystalline hafnia", "design": {"dopant": "Po", "codopant": "In", "share": 25}, "added_cations_1e14_per_cm2": {"In": 1.81, "Po": 5.44}, "method": "Learned potentials made this structure. NEP89 quenched the two films, and PET-MAD relaxed them, and then, with every mass set to 25 u, melted the middle of the stack at 5000 K, held it at 3200 K for 4.5 ps, cooled it to 1400 K in 9 ps and then to 100 K, and relaxed it. r²SCAN at 500 eV (PAW, Γ point, dipole correction) then relaxed it for up to 12 steps, towards 0.12 eV/Å. Atoms tagged 0 stayed where the potentials put them, and those tagged 2 moved as one body. The undoped stacks' and crystalline oxides' values were calculated beforehand in the DFT code, with the same PAW files. A threshold shift is the vacuum step of a blank, which is the same stack with a layer of HfO₂, less this stack's.", "check_against_measurements": "This method missed its check: for six elements, differences between mean shifts were 0.32 V off, where 0.25 was allowed and predicting no change gives 0.44. That supports a large change's direction, and not its size. The other quantities are unchecked. No measured shift was compared for In. No measured shift was compared for Po.", "limits": "There is no silicon channel, gate metal or fixed charge, and the layer was put at the interface by hand. The potentials have no explicit long-range electrostatics. PET-MAD's energies favour large dipoles more than r²SCAN's do, so it probably exaggerates differences between layers. The slab's free faces can set its gap. The melt's height is fixed by an assumed volume for each oxide, which the added thickness mostly repeats.", "note": "This is one small glass. Its step scatters from glass to glass by 0.6 to 1.2 V, depending on the layer, so only the mean of many is a prediction. A state's shares are as the DFT code divides it among the atoms, and another division would give other shares.", "zero_of_the_shifts": "The blank only adds HfO₂ to HfO₂, which should shift nothing, yet its vacuum step lies 0.26 ± 0.05 V from that of the stack with no layer, for an unknown cause. So the zero of these shifts is unsure by about that much, and those from the blank were mostly more negative than the measured ones.", "threshold_shift_of_all_cells_V": {"mean": -0.716, "standard_error": 0.068, "cells": 125, "mean_from_the_stack_with_no_layer": -0.455}, "r2SCAN": {"vacuum_step_hafnia_less_silica_eV": 0.218, "slab_gap_eV": 1.772, "highest_filled_state_shares": {"O": 0.95, "Si": 0.0, "Hf": 0.05, "Po": 0.0, "In": 0.0}, "lowest_empty_state_shares": {"O": 0.47, "Si": 0.02, "Hf": 0.01, "Po": 0.5, "In": 0.0}, "threshold_shift_V": -2.009, "largest_force_left_eV_per_angstrom": 0.254, "dopants": {"In": {"effective_coordination_number": 4.95, "oxygen_bond_angstrom": 2.132, "share_of_its_oxygens_on_Si": 0.2, "share_of_its_oxygens_on_Hf": 0.9}, "Po": {"effective_coordination_number": 3.39, "oxygen_bond_angstrom": 2.059, "share_of_its_oxygens_on_Si": 0.47, "share_of_its_oxygens_on_Hf": 0.53}}, "Si_O_Si_bridges": 41, "oxygens_on_one_Si": 15, "O_O_bonds": 0}, "structure_from_the_learned_potentials": {"cell_angstrom": [10.5, 10.5, 30.0], "elements": "O O Si O Si O Si O O O O Si O Si O O Si O O O O O O Si O O O O Si O O O Si Si Si O O Si O O Si O Si O O Si Si O O Si O Si Si O Si Si O O O O O O O O O O O Si O O Si Si Hf O O Hf O Hf Hf O O O O O O Hf O Hf O O O O O Hf Hf O Hf Hf O O Hf Hf O O Hf Hf Hf O O Hf O Hf O O O O O O Hf Hf O O O Hf O Hf O O O O O O O O O O O O Hf O O O Hf Hf O Po O O O Po Po O O O Po O Po Po O O O O O In O In O", "tags": "11100011000100101010111111001111011110100100110001010000101110011011010122222211221222221121222212211121121121211122221212121121112111112112112111111111111111111111111", "positions_angstrom": [[6.322, 2.65, 10.436], [2.316, 5.32, 10.153], [1.384, 6.393, 10.942], [10.055, 2.446, 9.262], [4.059, 4.326, 6.312], [10.076, 6.903, 8.103], [3.077, 6.603, 13.45], [10.009, 8.838, 11.451], [9.13, 8.247, 6.225], [6.52, 6.773, 8.066], [8.006, 0.011, 6.157], [5.417, 7.532, 11.941], [5.602, 4.932, 6.246], [1.937, 6.441, 6.004], [1.539, 7.693, 9.98], [5.473, 0.71, 6.894], [9.449, 4.717, 14.424], [7.048, 4.171, 8.298], [8.213, 4.626, 13.338], [9.766, 10.467, 8.01], [8.712, 0.363, 10.43], [5.738, 7.85, 10.37], [5.871, 8.781, 12.841], [3.171, 1.442, 9.768], [4.998, 4.836, 9.897], [10.257, 6.195, 10.792], [3.003, 5.303, 5.466], [2.064, 6.485, 7.629], [0.631, 7.295, 15.036], [10.292, 0.933, 12.315], [3.034, 3.042, 9.995], [4.652, 3.0, 12.477], [3.913, 1.186, 6.738], [7.553, 5.604, 12.238], [6.489, 4.137, 9.83], [6.009, 6.066, 12.457], [2.192, 7.55, 14.489], [9.46, 9.825, 6.52], [7.564, 4.902, 10.776], [7.665, 1.368, 8.351], [1.809, 9.397, 6.261], [8.267, 7.805, 9.777], [6.841, 5.403, 7.243], [6.835, 9.361, 8.27], [0.197, 8.847, 14.982], [9.279, 10.252, 11.81], [6.793, 7.977, 9.125], [0.389, 10.054, 5.736], [3.007, 0.001, 6.028], [5.5, 6.898, 15.916], [3.948, 2.685, 6.019], [3.486, 4.502, 9.409], [1.074, 7.456, 8.464], [0.328, 6.162, 5.699], [9.141, 1.09, 9.026], [9.542, 6.713, 6.577], [1.092, 6.556, 16.466], [3.537, 4.511, 7.792], [4.398, 0.946, 10.706], [5.875, 8.444, 16.288], [8.384, 9.966, 13.108], [3.166, 1.264, 8.184], [1.465, 8.93, 7.824], [1.995, 1.803, 13.297], [3.839, 7.375, 12.199], [2.218, 7.992, 5.499], [8.322, 7.013, 12.247], [5.435, 1.907, 11.567], [8.254, 5.712, 6.463], [1.787, 0.869, 10.428], [6.946, 0.243, 7.4], [9.249, 7.469, 11.009], [9.797, 8.841, 24.097], [2.794, 2.344, 22.528], [8.043, 4.748, 24.524], [8.046, 0.934, 23.009], [9.792, 2.346, 22.525], [4.545, 0.934, 23.012], [6.308, 6.962, 20.232], [8.802, 8.92, 19.488], [2.794, 7.591, 22.512], [1.046, 9.986, 24.529], [3.274, 8.866, 19.128], [8.049, 9.99, 24.53], [9.796, 5.064, 22.709], [6.296, 8.842, 24.101], [6.294, 10.318, 22.72], [1.047, 6.179, 22.992], [4.564, 6.262, 17.145], [0.303, 0.884, 18.233], [4.542, 9.989, 24.534], [7.113, 7.106, 18.38], [9.801, 7.592, 22.509], [2.796, 3.597, 24.11], [6.295, 3.6, 24.105], [8.043, 2.304, 24.481], [4.427, 4.802, 18.576], [9.794, 3.598, 24.107], [9.797, 10.318, 22.713], [2.463, 6.453, 18.64], [7.216, 9.125, 17.88], [4.695, 1.622, 16.647], [4.547, 2.302, 24.485], [5.761, 0.276, 17.752], [4.591, 10.384, 19.374], [1.046, 0.933, 23.007], [10.185, 10.036, 16.594], [1.008, 6.174, 20.778], [1.045, 7.543, 24.468], [9.782, 7.315, 20.265], [1.046, 4.742, 24.525], [1.195, 2.557, 15.235], [8.803, 8.399, 16.74], [8.451, 1.199, 20.608], [6.296, 5.065, 22.704], [8.048, 7.549, 24.463], [6.291, 2.344, 22.525], [2.797, 5.062, 22.711], [2.498, 7.562, 20.5], [8.046, 6.182, 22.99], [4.502, 0.915, 20.917], [4.547, 4.746, 24.526], [8.118, 6.358, 20.918], [2.795, 8.84, 24.1], [1.181, 1.07, 20.815], [0.997, 4.949, 18.369], [1.041, 2.299, 24.482], [4.349, 6.641, 20.786], [9.808, 6.051, 18.593], [6.012, 8.95, 19.656], [6.297, 7.595, 22.511], [5.98, 5.031, 19.647], [0.806, 8.705, 20.519], [3.468, 2.843, 15.338], [8.91, 4.281, 15.907], [2.657, 3.896, 19.169], [4.549, 7.548, 24.463], [1.174, 3.569, 16.951], [1.697, 1.987, 19.166], [2.795, 10.316, 22.716], [1.645, 6.455, 12.49], [3.314, 1.161, 18.176], [4.546, 6.181, 22.99], [8.244, 2.25, 16.582], [0.944, 8.927, 17.724], [8.676, 3.2, 20.318], [4.508, 6.676, 14.602], [3.085, 4.934, 13.572], [6.363, 1.021, 12.516], [2.526, 10.4, 13.889], [0.705, 2.391, 11.26], [6.513, 1.965, 15.594], [0.126, 3.45, 19.579], [1.762, 0.509, 15.654], [2.627, 7.975, 17.215], [8.334, 0.303, 17.188], [6.567, 10.215, 14.057], [4.753, 4.063, 14.257], [6.798, 5.983, 15.672], [0.159, 3.743, 13.969], [4.366, 0.254, 14.736], [8.128, 3.034, 18.374], [9.936, 1.571, 15.645], [8.411, 6.289, 16.956], [9.981, 6.274, 14.503], [10.102, 10.421, 20.057], [5.076, 3.313, 17.53]]}, "structure_after_r2SCAN": {"cell_angstrom": [10.5, 10.5, 30.0], "elements": "O O Si O Si O Si O O O O Si O Si O O Si O O O O O O Si O O O O Si O O O Si Si Si O O Si O O Si O Si O O Si Si O O Si O Si Si O Si Si O O O O O O O O O O O Si O O Si Si Hf O O Hf O Hf Hf O O O O O O Hf O Hf O O O O O Hf Hf O Hf Hf O O Hf Hf O O Hf Hf Hf O O Hf O Hf O O O O O O Hf Hf O O O Hf O Hf O O O O O O O O O O O O Hf O O O Hf Hf O Po O O O Po Po O O O Po O Po Po O O O O O In O In O", "tags": "11100011000100101010111111001111011110100100110001010000101110011011010122222211221222221121222212211121121121211122221212121121112111112112112111111111111111111111111", "positions_angstrom": [[6.269, 2.655, 10.362], [2.242, 5.315, 10.13], [1.309, 6.388, 10.921], [10.055, 2.446, 9.262], [4.059, 4.326, 6.312], [10.076, 6.903, 8.103], [3.017, 6.716, 13.372], [9.97, 8.836, 11.481], [9.13, 8.247, 6.225], [6.52, 6.773, 8.066], [8.006, 0.011, 6.157], [5.332, 7.594, 11.899], [5.602, 4.932, 6.246], [1.937, 6.441, 6.004], [1.493, 7.698, 9.984], [5.473, 0.71, 6.894], [9.387, 4.859, 14.266], [7.048, 4.171, 8.298], [8.1, 4.676, 13.259], [9.766, 10.467, 8.01], [8.725, 0.382, 10.442], [5.72, 7.888, 10.341], [5.794, 8.825, 12.813], [3.126, 1.457, 9.765], [4.949, 4.863, 9.885], [10.183, 6.195, 10.789], [3.003, 5.303, 5.466], [2.064, 6.485, 7.629], [0.511, 7.468, 14.789], [10.316, 0.909, 12.326], [2.995, 3.056, 9.976], [4.695, 3.108, 12.419], [3.913, 1.186, 6.738], [7.433, 5.666, 12.184], [6.429, 4.153, 9.799], [5.891, 6.11, 12.415], [2.1, 7.759, 14.306], [9.46, 9.825, 6.52], [7.469, 4.953, 10.736], [7.665, 1.368, 8.351], [1.809, 9.397, 6.261], [8.273, 7.829, 9.743], [6.841, 5.403, 7.243], [6.835, 9.361, 8.27], [0.061, 9.009, 14.692], [9.251, 10.26, 11.84], [6.793, 7.977, 9.125], [0.389, 10.054, 5.736], [3.007, 0.001, 6.028], [5.391, 7.078, 15.746], [3.948, 2.685, 6.019], [3.44, 4.514, 9.404], [1.074, 7.456, 8.464], [0.328, 6.162, 5.699], [9.141, 1.09, 9.026], [9.542, 6.713, 6.577], [0.961, 6.719, 16.205], [3.537, 4.511, 7.792], [4.333, 0.976, 10.735], [5.79, 8.645, 16.008], [8.308, 10.012, 13.105], [3.166, 1.264, 8.184], [1.465, 8.93, 7.824], [1.987, 1.992, 13.053], [3.742, 7.456, 12.069], [2.218, 7.992, 5.499], [8.197, 7.072, 12.191], [5.407, 1.947, 11.534], [8.254, 5.712, 6.463], [1.738, 0.893, 10.406], [6.946, 0.243, 7.4], [9.203, 7.49, 11.007], [9.608, 9.003, 23.793], [2.605, 2.506, 22.224], [7.854, 4.91, 24.22], [7.857, 1.095, 22.704], [9.603, 2.508, 22.221], [4.356, 1.095, 22.708], [6.146, 7.112, 19.952], [8.63, 9.1, 19.208], [2.605, 7.753, 22.208], [0.856, 10.147, 24.225], [3.107, 9.008, 18.845], [7.86, 10.152, 24.226], [9.607, 5.226, 22.405], [6.107, 9.004, 23.797], [6.105, 10.48, 22.415], [0.858, 6.341, 22.688], [4.464, 6.515, 17.002], [0.132, 1.053, 17.944], [4.353, 10.151, 24.23], [6.981, 7.29, 18.106], [9.612, 7.754, 22.205], [2.607, 3.759, 23.806], [6.106, 3.762, 23.801], [7.854, 2.466, 24.177], [4.227, 5.049, 18.427], [9.605, 3.76, 23.803], [9.608, 10.48, 22.409], [2.313, 6.589, 18.361], [7.098, 9.319, 17.673], [4.554, 1.83, 16.483], [4.358, 2.464, 24.181], [5.646, 0.472, 17.53], [4.426, 10.526, 19.104], [0.857, 1.094, 22.703], [10.052, 10.207, 16.306], [0.826, 6.321, 20.442], [0.856, 7.705, 24.163], [9.604, 7.488, 20.001], [0.857, 4.904, 24.221], [1.086, 2.71, 15.066], [8.658, 8.576, 16.459], [8.252, 1.352, 20.33], [6.106, 5.227, 22.4], [7.859, 7.711, 24.159], [6.102, 2.506, 22.221], [2.608, 5.224, 22.407], [2.313, 7.724, 20.209], [7.857, 6.344, 22.686], [4.316, 1.078, 20.61], [4.358, 4.908, 24.222], [7.95, 6.514, 20.616], [2.606, 9.002, 23.796], [1.008, 1.226, 20.528], [0.827, 5.11, 18.201], [0.852, 2.461, 24.178], [4.156, 6.732, 20.419], [9.654, 6.23, 18.332], [5.838, 9.098, 19.384], [6.108, 7.757, 22.207], [5.88, 5.172, 19.354], [0.635, 8.868, 20.215], [3.342, 2.924, 15.104], [8.871, 4.458, 15.76], [2.477, 4.059, 18.988], [4.36, 7.71, 24.159], [1.065, 3.7, 16.768], [1.532, 2.164, 18.91], [2.606, 10.478, 22.412], [1.565, 6.48, 12.458], [3.149, 1.311, 17.912], [4.357, 6.343, 22.686], [8.118, 2.43, 16.356], [0.813, 9.088, 17.408], [8.478, 3.338, 20.081], [4.369, 6.874, 14.477], [3.066, 5.044, 13.48], [6.325, 1.049, 12.465], [2.434, 10.572, 13.658], [0.66, 2.385, 11.239], [6.364, 2.19, 15.39], [-0.082, 3.596, 19.336], [1.616, 0.64, 15.38], [2.478, 8.125, 16.953], [8.168, 0.464, 16.85], [6.469, 10.272, 14.017], [4.683, 4.133, 14.177], [6.659, 6.128, 15.461], [0.096, 3.904, 13.774], [4.233, 0.366, 14.546], [7.926, 3.157, 18.146], [9.808, 1.755, 15.384], [8.3, 6.48, 16.705], [9.86, 6.428, 14.273], [9.926, 10.602, 19.788], [4.798, 3.596, 17.24]]}, "run_times": ["melt and quench of 2 cells with the learned potential PET-MAD, 64 runs (167 atoms): 2,156 to 4,934 s each on 4 vCPUs (AMD EPYC, Intel Xeon).", "r²SCAN relaxation, 125 runs (167 atoms): 555 to 2,486 s each on 16 vCPUs (AMD EPYC, Intel Xeon).", "HSE06 single point, 4 runs (167 atoms): 668 to 1,699 s each on 16 vCPUs (AMD EPYC, Intel Xeon)."]}